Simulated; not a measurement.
{"formula": "Ba10LaBi9O30", "space_group": "P-1", "property": "electric field gradients and quadrupole couplings", "method": {"name": "r²SCAN", "program": "dft", "known_error": "In our tests on 74 crystals, 83 quadrupole couplings of various elements lay typically 10% from the measured ones, and within 25% four times in five, though small ones can be far off."}, "notes": ["The gradients are for atoms at rest. Vzz is the tensor's principal value of largest size. A coupling is the size of eQVzz/h, for the isotope's tabulated quadrupole moment Q (Stone, IAEA, INDC(NDS)-0833, 2021, and for Bi arXiv:2503.19488). A site's number counts its element's sites in the structure's order. The gradients are calculated with harder PAW data than usual, which can change the gradients at elements other than Bi by about a tenth.", "Spin–orbit coupling is left out, which can move the gradients at and beside Bi. In our tests it moved some heavy elements' by next to nothing, and Bi's in Bi₂Se₃ by over half."], "caution": "Some of these results are doubtful; see the notes after them.", "values": {"sites": {"Ba1": {"Vzz_1e21_V_per_m2": -6.65, "asymmetry": 0.6, "isotope": "137Ba", "quadrupole_coupling_size_MHz": 37.9, "highest_NQR_line_MHz": 20.1}, "Ba2": {"Vzz_1e21_V_per_m2": -6.03, "asymmetry": 0.61, "isotope": "137Ba", "quadrupole_coupling_size_MHz": 34.4, "highest_NQR_line_MHz": 18.2}, "Ba3": {"Vzz_1e21_V_per_m2": -6.44, "asymmetry": 0.58, "isotope": "137Ba", "quadrupole_coupling_size_MHz": 36.8, "highest_NQR_line_MHz": 19.4}, "Ba4": {"Vzz_1e21_V_per_m2": 5.38, "asymmetry": 0.95, "isotope": "137Ba", "quadrupole_coupling_size_MHz": 30.7, "highest_NQR_line_MHz": 17.5}, "Ba5": {"Vzz_1e21_V_per_m2": -6.65, "asymmetry": 0.45, "isotope": "137Ba", "quadrupole_coupling_size_MHz": 37.9, "highest_NQR_line_MHz": 19.6}, "La": {"Vzz_1e21_V_per_m2": -3.64, "asymmetry": 0.68, "isotope": "139La", "quadrupole_coupling_size_MHz": 18.2, "highest_NQR_line_MHz": 3.7}, "Bi1": {"Vzz_1e21_V_per_m2": -11.3, "asymmetry": 0.14, "Vzz_axis": "towards a neighbouring O", "isotope": "209Bi", "quadrupole_coupling_size_MHz": 116, "highest_NQR_line_MHz": 19.2}, "Bi2": {"Vzz_1e21_V_per_m2": -4.91, "asymmetry": 0.44, "Vzz_axis": "towards a neighbouring O", "isotope": "209Bi", "quadrupole_coupling_size_MHz": 50.1, "highest_NQR_line_MHz": 8.22}, "Bi3": {"Vzz_1e21_V_per_m2": -1.68, "asymmetry": 0.54, "Vzz_axis": "at 48° to its shortest bond (to O)", "isotope": "209Bi", "quadrupole_coupling_size_MHz": 17.1, "highest_NQR_line_MHz": 2.79}, "Bi4": {"Vzz_1e21_V_per_m2": -4.68, "asymmetry": 0.32, "Vzz_axis": "at 13° to its shortest bond (to O)", "isotope": "209Bi", "quadrupole_coupling_size_MHz": 47.8, "highest_NQR_line_MHz": 7.89}, "Bi5": {"Vzz_1e21_V_per_m2": 1.11, "asymmetry": 0.69, "Vzz_axis": "at 42° to its shortest bond (to O)", "isotope": "209Bi", "quadrupole_coupling_size_MHz": 11.3, "highest_NQR_line_MHz": 1.81}, "O1": {"Vzz_1e21_V_per_m2": 8.32, "asymmetry": 0.21, "isotope": "17O", "quadrupole_coupling_size_MHz": 5.15, "highest_NQR_line_MHz": 1.53}, "O2": {"Vzz_1e21_V_per_m2": 10.9, "asymmetry": 0.01, "isotope": "17O", "quadrupole_coupling_size_MHz": 6.73, "highest_NQR_line_MHz": 2.02}, "O3": {"Vzz_1e21_V_per_m2": 10.8, "asymmetry": 0.01, "isotope": "17O", "quadrupole_coupling_size_MHz": 6.69, "highest_NQR_line_MHz": 2.01}, "O4": {"Vzz_1e21_V_per_m2": 10.7, "asymmetry": 0.01, "isotope": "17O", "quadrupole_coupling_size_MHz": 6.61, "highest_NQR_line_MHz": 1.98}, "O5": {"Vzz_1e21_V_per_m2": 7.9, "asymmetry": 0.09, "isotope": "17O", "quadrupole_coupling_size_MHz": 4.89, "highest_NQR_line_MHz": 1.46}, "O6": {"Vzz_1e21_V_per_m2": 10.9, "asymmetry": 0.05, "isotope": "17O", "quadrupole_coupling_size_MHz": 6.73, "highest_NQR_line_MHz": 2.02}, "O7": {"Vzz_1e21_V_per_m2": 10.8, "asymmetry": 0.05, "isotope": "17O", "quadrupole_coupling_size_MHz": 6.71, "highest_NQR_line_MHz": 2.01}, "O8": {"Vzz_1e21_V_per_m2": 10.8, "asymmetry": 0.01, "isotope": "17O", "quadrupole_coupling_size_MHz": 6.66, "highest_NQR_line_MHz": 2.0}, "O9": {"Vzz_1e21_V_per_m2": 8.11, "asymmetry": 0.09, "isotope": "17O", "quadrupole_coupling_size_MHz": 5.02, "highest_NQR_line_MHz": 1.5}, "O10": {"Vzz_1e21_V_per_m2": 10.7, "asymmetry": 0.01, "isotope": "17O", "quadrupole_coupling_size_MHz": 6.65, "highest_NQR_line_MHz": 2.0}, "O11": {"Vzz_1e21_V_per_m2": 10.7, "asymmetry": 0.01, "isotope": "17O", "quadrupole_coupling_size_MHz": 6.6, "highest_NQR_line_MHz": 1.98}, "O12": {"Vzz_1e21_V_per_m2": 10.7, "asymmetry": 0.06, "isotope": "17O", "quadrupole_coupling_size_MHz": 6.62, "highest_NQR_line_MHz": 1.98}, "O13": {"Vzz_1e21_V_per_m2": 10.9, "asymmetry": 0.07, "isotope": "17O", "quadrupole_coupling_size_MHz": 6.76, "highest_NQR_line_MHz": 2.03}, "O14": {"Vzz_1e21_V_per_m2": 10.8, "asymmetry": 0.01, "isotope": "17O", "quadrupole_coupling_size_MHz": 6.66, "highest_NQR_line_MHz": 2.0}, "O15": {"Vzz_1e21_V_per_m2": 10.7, "asymmetry": 0.01, "isotope": "17O", "quadrupole_coupling_size_MHz": 6.63, "highest_NQR_line_MHz": 1.99}}}, "structure": {"cell": {"a": 8.755, "b": 10.663, "c": 10.668, "alpha": 80.21, "beta": 66.13, "gamma": 66.23}, "sites": [["Ba", "2i", 0.0452, 0.3053, 0.1045], ["Ba", "2i", 0.1567, 0.8961, 0.301], ["Ba", "2i", 0.2454, 0.502, 0.5013], ["Ba", "2i", 0.3598, 0.0977, 0.6957], ["Ba", "2i", 0.448, 0.6982, 0.9012], ["La", "1a", 0, 0, 0], ["Bi", "1d", 0.5, 0, 0], ["Bi", "2i", 0.0981, 0.5999, 0.2015], ["Bi", "2i", 0.1992, 0.2003, 0.4003], ["Bi", "2i", 0.3009, 0.7984, 0.5998], ["Bi", "2i", 0.3987, 0.3995, 0.8001], ["O", "2i", 0.008, 0.1971, 0.8624], ["O", "2i", 0.0335, 0.3379, 0.5905], ["O", "2i", 0.0707, 0.7675, 0.6099], ["O", "2i", 0.1329, 0.4343, 0.7825], ["O", "2i", 0.168, 0.8598, 0.8053], ["O", "2i", 0.1973, 0.004, 0.5321], ["O", "2i", 0.2041, 0.3925, 0.2661], ["O", "2i", 0.2306, 0.534, 0.994], ["O", "2i", 0.2767, 0.9617, 0.013], ["O", "2i", 0.3316, 0.6295, 0.1859], ["O", "2i", 0.3607, 0.0669, 0.2075], ["O", "2i", 0.3913, 0.2041, 0.9295], ["O", "2i", 0.405, 0.5924, 0.6653], ["O", "2i", 0.4358, 0.7357, 0.3906], ["O", "2i", 0.4675, 0.1703, 0.4143]], "relaxed_in": "r²SCAN", "starting_structure": "a guess, made by putting other elements into another crystal's structure, and relaxing or resizing it with learned potentials"}, "ground_state": {"method": "r²SCAN", "program": "dft", "energy_above_hull_meV_per_atom": 0, "magnetic_order": "none"}, "notes_on_the_results": {"notes": ["By Löwdin's projections, Bi1's p orbital along the axis of Vzz holds 0.57 electrons, and the two across it 0.57 each on average; Bi2's p orbital along the axis of Vzz holds 0.57 electrons, and the two across it 0.57 each on average; Bi4's p orbital along the axis of Vzz holds 0.57 electrons, and the two across it 0.57 each on average. These counts move charge from anions to cations, so they compare only between sites with like neighbours, and to about 0.03 electron. In our tests an imbalance of under 0.2 electron followed the gradient poorly.", "Where the asymmetry is near 1, Vzz's sign and axis say little.", "The remaining notes are on the crystal's structure and ground state.", "At its size, the gap in r²SCAN is typically 20 to 40% too narrow, by our tests, and can be under half the real one."]}, "run_times": {"this_property": ["r²SCAN single point with electric field gradients (50 atoms, 72 k-points, 800 eV cutoff): 4.5 min on 16 vCPUs (AMD EPYC).", "r²SCAN single point (50 atoms, 72 k-points): 96 s on 16 vCPUs (AMD EPYC).", "Together these used 97 vCPU-minutes."]}}